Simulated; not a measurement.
{"formula": "LaCuSb2", "space_group": "P4/nmm", "property": "phonon spectrum", "method": {"name": "harmonic phonons by finite displacements in r²SCAN+rVV10", "program": "The DFT code for the forces and phonopy 4.13 for the interpolation, with our own scripts for the force constants and sums", "known_error": "In our tests on crystals that r²SCAN makes metals without moments, the entropy at 298 K was typically 2% from the measured one and at worst 13% too low (13 crystals), the highest optical frequency at Γ, without any longitudinal shift, typically 4% and at worst 14% (14), and the zone's boundary wasn't tested."}, "notes": ["The force constants are from frozen waves at 7 distinct wavevectors, on a superlattice that is at least 12 Å across. The softest waves were calculated again with more k-points.", "The electrons are smeared by 0.15 eV, which weakens any anomaly that comes from the Fermi surface.", "The sums over the modes are given whether or not the crystal survives to each temperature, and leave out anharmonicity, thermal expansion and the electrons' part.", "The k-points can move a metal's low modes far: in our tests a denser mesh raised one by half in one metal, and made a large imaginary one real in another.", "An instability that the Fermi surface causes between the calculated wavevectors could be missed, as could a weak one to a uniform strain.", "The Debye temperature is that of a Debye spectrum with the same mean frequency, and can lie far from the usual one, which rests on the sound waves.", "The dispersion's lines are in the reciprocal axes of the conventional cell, and run from Γ up to the wave that doubles the primitive cell. A point with * is interpolated, which is least sure for the lowest branches, and can make a real mode imaginary.", "The values leave out spin–orbit coupling."], "structure": {"origin_choice": 2, "cell": {"a": 4.361, "c": 10.405}, "sites": [["La", "2c", 0.25, 0.25, 0.2496], ["Cu", "2a", 0.75, 0.25, 0], ["Sb", "2b", 0.75, 0.25, 0.5], ["Sb", "2c", 0.25, 0.25, 0.8554]], "relaxed_in": "r²SCAN+rVV10", "starting_structure": "a calculated one from the Materials Project"}, "values": {"has_imaginary_modes": false, "highest_frequency_cm-1": 176, "optical_frequencies_at_gamma_cm-1": [31, 31, 63, 63, 74, 74, 84, 103, 103, 106, 110, 114, 114, 129, 133, 134, 154, 154, 162, 174, 174], "frequencies_at_zone_boundary_cm-1": {"Z": [21, 21, 33, 33, 53, 54, 55, 55, 86, 86, 102, 102, 109, 112, 116, 116, 126, 133, 142, 155, 155, 160, 174, 174], "M": [36, 36, 69, 69, 81, 81, 90, 90, 98, 98, 106, 106, 122, 122, 123, 123, 124, 124, 161, 161, 164, 164, 176, 176], "A": [37, 37, 69, 69, 84, 84, 86, 86, 91, 91, 116, 116, 119, 119, 122, 122, 122, 122, 160, 160, 163, 163, 176, 176], "X": [49, 49, 67, 67, 85, 85, 98, 98, 110, 110, 113, 113, 117, 117, 128, 128, 141, 141, 154, 154, 162, 162, 170, 170], "R": [51, 51, 67, 67, 78, 78, 97, 97, 111, 111, 114, 114, 117, 117, 133, 133, 136, 136, 154, 154, 162, 162, 170, 170]}, "dispersion_cm-1": {"(ζ, 0, 0)": {"ζ = 0": [0, 0, 0, 31, 31, 63, 63, 74, 74, 84, 103, 103, 106, 110, 114, 114, 129, 133, 134, 154, 154, 161, 174, 174], "ζ = 1/8*": [20, 25, 38, 40, 50, 68, 69, 74, 80, 85, 102, 104, 110, 111, 114, 117, 130, 133, 134, 155, 158, 160, 173, 174], "ζ = 1/4*": [41, 47, 51, 64, 64, 79, 82, 83, 90, 99, 102, 108, 108, 114, 121, 123, 128, 132, 142, 157, 158, 165, 171, 174], "ζ = 3/8*": [47, 58, 62, 62, 70, 94, 96, 97, 99, 105, 112, 113, 115, 115, 119, 129, 136, 137, 149, 157, 159, 167, 169, 172], "ζ = 1/2": [49, 49, 67, 67, 85, 85, 98, 98, 110, 110, 113, 113, 117, 117, 128, 128, 141, 141, 154, 154, 162, 162, 170, 170]}, "(ζ, ζ, 0)": {"ζ = 0": [0, 0, 0, 31, 31, 63, 63, 74, 74, 84, 103, 103, 106, 110, 114, 114, 129, 133, 134, 154, 154, 161, 174, 174], "ζ = 1/8*": [26, 31, 52, 52, 56, 66, 69, 76, 80, 93, 104, 106, 109, 113, 117, 118, 129, 132, 135, 157, 160, 160, 173, 174], "ζ = 1/4*": [34, 49, 55, 67, 72, 81, 84, 91, 101, 103, 108, 110, 117, 118, 121, 124, 128, 133, 140, 157, 162, 168, 170, 173], "ζ = 3/8*": [31, 34, 66, 78, 81, 88, 93, 96, 98, 100, 101, 116, 117, 119, 121, 124, 127, 131, 151, 159, 165, 166, 174, 174], "ζ = 1/2": [36, 36, 69, 69, 81, 81, 90, 90, 98, 98, 106, 106, 122, 122, 123, 123, 124, 124, 161, 161, 164, 164, 176, 176]}, "(0, 0, ζ)": {"ζ = 0": [0, 0, 0, 31, 31, 63, 63, 74, 74, 84, 103, 103, 106, 110, 114, 114, 129, 133, 134, 154, 154, 161, 174, 174], "ζ = 1/8*": [8, 8, 14, 31, 31, 62, 62, 76, 76, 81, 103, 103, 106, 111, 115, 115, 129, 133, 135, 154, 154, 161, 174, 174], "ζ = 1/4*": [14, 14, 28, 32, 32, 59, 59, 74, 80, 80, 103, 103, 108, 111, 115, 115, 128, 133, 138, 155, 155, 161, 174, 174], "ζ = 3/8*": [19, 19, 32, 32, 41, 56, 56, 65, 84, 84, 102, 102, 109, 112, 115, 115, 127, 133, 141, 155, 155, 160, 174, 174], "ζ = 1/2": [21, 21, 33, 33, 53, 54, 55, 55, 86, 86, 102, 102, 109, 112, 116, 116, 126, 133, 142, 155, 155, 160, 174, 174]}}, "density_of_states": {"bin_width_cm-1": 10, "percent_of_modes": [0, 0, 1, 5, 3, 2, 4, 6, 8, 8, 9, 13, 10, 6, 3, 7, 8, 7]}, "mean_frequency_cm-1": 111, "mean_frequency_by_element_cm-1": {"La": 109, "Cu": 115, "Sb": 110}, "debye_temperature_of_the_mean_frequency_K": 213, "widest_gap_cm-1": 0, "zero_point_energy_meV_per_atom": 20.6, "vibrational_free_energy_meV_per_atom": {"50 K": 20, "100 K": 13, "200 K": -14, "298 K": -53, "600 K": -217, "1000 K": -495}, "vibrational_entropy_J_per_K_mol_atoms": {"50 K": 6.7, "100 K": 18.0, "200 K": 33.3, "298 K": 42.9, "600 K": 60.1, "1000 K": 72.8}, "isochoric_heat_capacity_J_per_K_mol_atoms": {"50 K": 11.9, "100 K": 20.0, "200 K": 23.5, "298 K": 24.3, "600 K": 24.8, "1000 K": 24.9}, "isochoric_specific_heat_at_298_K_J_per_g_K": 0.218, "mean_on_site_force_constant_N_per_m": {"La": 104, "Cu": 57, "Sb": 99}, "rms_displacement_along_one_axis_at_298_K_Å": {"La": 0.085, "Cu": 0.141, "Sb": 0.1}, "rms_displacement_along_one_axis_at_0_K_Å": {"La": 0.036, "Cu": 0.054, "Sb": 0.039}, "rms_displacement_by_axis_at_298_K_Å": {"La": {"c": 0.092, "perpendicular to c": 0.081}, "Cu": {"c": 0.109, "perpendicular to c": 0.155}, "Sb": {"c": 0.118, "perpendicular to c": 0.09}}}, "measured": ["Measured: Debye temperature 231 K (with a measured composition of LaCu₀.₉₇Sb₂, from the low-temperature heat capacity, on a single crystal)."], "ground_state": {"method": "r²SCAN+rVV10", "program": "dft", "energy_above_hull_meV_per_atom": 0, "magnetic_order": "none"}, "notes_on_the_results": {"notes": ["The zone's boundary is listed only where a wave doubles the cell. The softest mode there has 51% of its kinetic energy on Sb, 27% on Cu and 22% on La, and moves the atoms mostly perpendicular to c. Cu moves furthest.", "The spectrum has no gap wider than 6 cm⁻¹."]}, "run_times": {"this_property": ["r²SCAN+rVV10 single point (8 atoms, 512 k-points): 22 s on 4 vCPUs (AMD EPYC).", "r²SCAN+rVV10 single point, 34 runs: from 14 s (8 atoms, 1,024 k-points) to 3.0 min (32 atoms, 128 k-points) on 16 vCPUs (AMD EPYC), summing to 45 min.", "phonopy, phonon spectrum and thermal properties from given force constants (8 atoms): 2 s on 4 vCPUs (AMD EPYC).", "phonopy, phonon density of states from given force constants (8 atoms): 1 s on 4 vCPUs (AMD EPYC).", "phonopy, phonon dispersion from given force constants (8 atoms): 2 s on 4 vCPUs (AMD EPYC).", "Together these used 12 vCPU-hours."]}}